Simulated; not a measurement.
{"material": "amorphous Sc₀.₉Hf₀.₁O₁.₅₅ on monolayer MoS₂", "family": "amorphous insulators on monolayer channels", "design": {"channel": "MoS2", "host": "Sc", "guest": "Hf", "share": 0.1, "nitrogen": 0}, "what": "one periodic stack of amorphous Sc₀.₉Hf₀.₁O₁.₅₅ and monolayer MoS₂, with two interfaces", "formula": "Hf5Mo12Sc42H8O77S24", "method": "A stack is periodic, with one perfect trigonal prismatic sheet of 12 formula units between the two faces of a film of the insulator. The film was melted and quenched alone by the learned potential PET-MAD, with every mass set to 25 u, and four hydrogens on each face, which extra anions balance (two H₂O in an oxide). Restraints kept it within 21 Å, the anions apart, and each hydrogen on an anion near its face. That potential, with D3's dispersion, laid the sheet on the film and set the stack's height. Then r²SCAN+rVV10 relaxed its atoms for up to about eight steps at Γ, and r²SCAN at one other k-point lined up the sheet and the film's middle by the potentials at their atoms. The insulator's edges are medians over 6 cells of the glass alone, which PET-MAD quenched and r²SCAN relaxed. They are from PBE0 with 1/ε∞ of exact exchange, in one snapshot of PET-MAD's zero-point and 300 K vibrations. The sheet is cut from the 2H crystal, as r²SCAN+rVV10 relaxes that. Its edges are the free sheet's in HSE06, each moved as spin–orbit coupling moves r²SCAN's. The code is our DFT code, but for the crystal, the spin–orbit shifts and the glass's ε∞, which are VASP's.", "check_against_measurements": {"summary": "This method failed its check, against 20 barriers for holes by photoemission on MoS₂ and WS₂ of one or more layers. A change of insulator was 1.31 eV off (root mean square), where 0.5 was allowed and predicting no change gives 1.28. The values were 1.0 eV off, and the worst, one each of TiO₂ and ZnO, 2.5 eV. Three changes of channel on silica were 0.95 eV off, against 0.57. Six conduction edges by internal photoemission were from 0.4 eV too low to 1.4 eV too high. These figures are from before hydrogen was tethered to the anions in the melt. The channel's gap, which the barrier for electrons subtracts, is unchecked, as are the density, the permittivity and the bonds.", "properties": {}}, "caveats": ["The barriers rest on the dipoles of the film's faces, which the potential and the assumed amount of hydrogen set, and the standard errors leave that out. The potential feels no long-range field, and nothing keeps a film unpolarised. So a stack's barriers are for the film's middle, between faces whose own can differ by 2 eV. An insulator that is grown on a sheet may meet it quite differently, and its screening of the sheet's gap isn't included.", "A stack has a gap if r²SCAN gives it over 0.3 eV at its one k-point. The others are averaged in, and the mean is unsound if they are the majority.", "By our own rule, a cell is partly crystallised if its cations' strongest Bragg peak is over half a perfect crystal's. Glassy ones have 0.15 to 0.4 of it, and some lie between.", "The hybrid's gaps of these glasses can miss those of real films by about 2 eV either way. Silica's is 9.9 eV against a measured 8.9 (Afanas'ev and Stesmans, 2000).", "The quick quench leaves defects in some films, such as molecules of water, or silicon with under four anions."], "this_stack": {"electron_barrier_ev": 2.867, "hole_barrier_ev": 0.892, "r2scan_gap_at_one_k_point_ev": 1.889}, "mean_of_all_stacks": {"electron_barrier_ev": 2.946, "hole_barrier_ev": 0.813, "percent_with_a_gap": 100.0}, "partly_crystallised": false, "strongest_bragg_peak_of_the_cations": 0.342, "closest_pair_across_without_hydrogen": {"atoms": "S–O", "angstrom": 2.99}, "hydrogens_on_no_anion": 0, "oxygens_with_two_or_more_hydrogens": 0, "quench_ps": 14.4, "structure_from_learned_potential": {"lattice_angstrom": [[11.0, 0.0, 0.0], [-5.5, 9.526, 0.0], [0.0, 0.0, 23.496]], "sites_fractional": [["Mo", 0.1505, 0.6657, 0.0594], ["S", 0.8176, 0.3335, 0.9942], ["S", 0.8193, 0.3336, 0.1268], ["Mo", 0.3182, 0.0003, 0.0601], ["S", 0.9836, 0.6667, 0.9942], ["S", 0.986, 0.6674, 0.1266], ["Mo", 0.1517, 0.1665, 0.06], ["S", 0.8206, 0.8359, 0.9957], ["S", 0.8195, 0.8344, 0.1271], ["Mo", 0.3185, 0.4999, 0.0599], ["S", 0.9852, 0.1659, 0.9939], ["S", 0.9856, 0.1673, 0.1264], ["Mo", 0.484, 0.8319, 0.0611], ["S", 0.1519, 0.4994, 0.9933], ["S", 0.1514, 0.5002, 0.1254], ["Mo", 0.4834, 0.3322, 0.0598], ["S", 0.1516, 0.9999, 0.994], ["S", 0.1527, 0.0012, 0.1266], ["Mo", 0.6514, 0.667, 0.0613], ["S", 0.3179, 0.3331, 0.9936], ["S", 0.3174, 0.3337, 0.1258], ["Mo", 0.8192, 0.0011, 0.0611], ["S", 0.4853, 0.6671, 0.9948], ["S", 0.4834, 0.6656, 0.1275], ["Mo", 0.6518, 0.168, 0.0607], ["S", 0.3189, 0.8329, 0.9938], ["S", 0.3157, 0.8316, 0.1255], ["Mo", 0.8188, 0.4996, 0.061], ["S", 0.4856, 0.1668, 0.9937], ["S", 0.4847, 0.1677, 0.1262], ["Mo", 0.9863, 0.8343, 0.0608], ["S", 0.6524, 0.5001, 0.9953], ["S", 0.6488, 0.4973, 0.1266], ["Mo", 0.9846, 0.3327, 0.0597], ["S", 0.6507, 0.9996, 0.9957], ["S", 0.6512, 0.0011, 0.1272], ["O", 0.9213, 0.6406, 0.7121], ["O", 0.7243, 0.5018, 0.6118], ["O", 0.5575, 0.4053, 0.8441], ["O", 0.0882, 0.3331, 0.247], ["O", 0.9967, 0.6464, 0.271], ["O", 0.5821, 0.9745, 0.527], ["O", 0.1973, 0.4074, 0.5975], ["Hf", 0.2113, 0.5008, 0.7843], ["Sc", 0.7909, 0.8835, 0.8459], ["O", 0.4874, 0.0728, 0.7919], ["Sc", 0.5408, 0.8201, 0.4621], ["O", 0.2841, 0.8453, 0.3437], ["O", 0.3181, 0.7469, 0.6164], ["O", 0.5171, 0.1645, 0.3285], ["Sc", 0.5529, 0.1255, 0.4741], ["O", 0.1862, 0.3051, 0.7204], ["Sc", 0.0105, 0.8372, 0.7565], ["Sc", 0.4348, 0.9512, 0.586], ["O", 0.7368, 0.113, 0.3478], ["O", 0.2225, 0.6731, 0.8139], ["O", 0.737, 0.9208, 0.4359], ["Sc", 0.0777, 0.849, 0.5426], ["O", 0.6406, 0.4669, 0.3366], ["O", 0.7481, 0.6354, 0.2468], ["Sc", 0.9388, 0.4557, 0.4491], ["O", 0.4507, 0.5426, 0.3003], ["O", 0.7421, 0.2581, 0.4364], ["O", 0.7835, 0.8233, 0.6808], ["Sc", 0.3365, 0.1174, 0.2852], ["Sc", 0.2435, 0.848, 0.4303], ["Sc", 0.391, 0.4924, 0.5679], ["Sc", 0.737, 0.627, 0.6759], ["O", 0.6026, 0.9431, 0.6411], ["Sc", 0.5888, 0.2759, 0.6266], ["Sc", 0.5305, 0.5464, 0.3851], ["Sc", 0.3483, 0.2014, 0.544], ["O", 0.495, 0.5819, 0.6452], ["O", 0.8389, 0.3284, 0.2762], ["O", 0.1253, 0.3029, 0.829], ["Sc", 0.7581, 0.0852, 0.58], ["Sc", 0.4503, 0.7355, 0.6723], ["Sc", 0.0823, 0.3609, 0.6662], ["Sc", 0.2475, 0.5175, 0.4229], ["O", 0.868, 0.9765, 0.2638], ["O", 0.9732, 0.4635, 0.6581], ["O", 0.6087, 0.793, 0.8084], ["Sc", 0.1296, 0.6767, 0.6675], ["Sc", 0.8876, 0.4695, 0.5807], ["O", 0.28, 0.8574, 0.5206], ["Sc", 0.2669, 0.0713, 0.67], ["O", 0.0087, 0.1889, 0.336], ["O", 0.8912, 0.8004, 0.3619], ["Sc", 0.1654, 0.1558, 0.7852], ["O", 0.3353, 0.3921, 0.4007], ["O", 0.0738, 0.8576, 0.4565], ["O", 0.0093, 0.0495, 0.4229], ["Sc", 0.5148, 0.9824, 0.3402], ["Sc", 0.8614, 0.4361, 0.7307], ["O", 0.002, 0.3885, 0.7591], ["O", 0.3616, 0.2214, 0.7479], ["O", 0.1326, 0.9548, 0.2729], ["O", 0.9441, 0.0362, 0.7919], ["O", 0.3775, 0.6253, 0.5104], ["O", 0.7839, 0.1049, 0.7412], ["O", 0.802, 0.0708, 0.8748], ["Sc", 0.8762, 0.1365, 0.4185], ["O", 0.8787, 0.1304, 0.5126], ["Hf", 0.8723, 0.844, 0.4453], ["O", 0.4092, 0.5278, 0.776], ["Sc", 0.0165, 0.9967, 0.3255], ["O", 0.4473, 0.6808, 0.3951], ["Hf", 0.5512, 0.2752, 0.7837], ["O", 0.4481, 0.0668, 0.6594], ["Sc", 0.5851, 0.0459, 0.7157], ["O", 0.7685, 0.3415, 0.8142], ["O", 0.1631, 0.957, 0.8095], ["Sc", 0.9138, 0.2107, 0.8107], ["O", 0.1925, 0.4965, 0.3419], ["Sc", 0.7058, 0.5752, 0.5227], ["O", 0.363, 0.131, 0.4603], ["O", 0.1955, 0.8554, 0.7123], ["Sc", 0.062, 0.2907, 0.5273], ["O", 0.4729, 0.9453, 0.4268], ["O", 0.8161, 0.7373, 0.7978], ["Sc", 0.7221, 0.2988, 0.3477], ["Sc", 0.851, 0.6246, 0.3232], ["O", 0.9063, 0.4948, 0.3677], ["Sc", 0.3034, 0.8751, 0.7871], ["O", 0.1605, 0.6386, 0.4484], ["Sc", 0.0417, 0.4935, 0.2882], ["O", 0.6104, 0.4857, 0.7349], ["O", 0.6632, 0.2791, 0.7107], ["O", 0.3748, 0.9865, 0.2331], ["O", 0.5042, 0.4222, 0.5319], ["Hf", 0.6016, 0.589, 0.8105], ["Sc", 0.2306, 0.3351, 0.3121], ["Sc", 0.3775, 0.6802, 0.3047], ["O", 0.2006, 0.0203, 0.589], ["O", 0.2243, 0.1539, 0.345], ["O", 0.8291, 0.5078, 0.502], ["Sc", 0.8688, 0.1612, 0.2791], ["O", 0.2228, 0.2636, 0.5085], ["O", 0.5252, 0.8648, 0.2826], ["O", 0.0478, 0.3405, 0.4412], ["O", 0.3925, 0.2785, 0.6336], ["Sc", 0.193, 0.8086, 0.2644], ["O", 0.3644, 0.2952, 0.2536], ["O", 0.2361, 0.5735, 0.7012], ["O", 0.7541, 0.2597, 0.5952], ["O", 0.5028, 0.1565, 0.5546], ["Sc", 0.2105, 0.6525, 0.5382], ["Sc", 0.2268, 0.1847, 0.4291], ["Hf", 0.8874, 0.0196, 0.7006], ["O", 0.031, 0.4577, 0.5328], ["O", 0.2283, 0.6465, 0.2493], ["O", 0.6649, 0.6891, 0.8906], ["O", 0.4547, 0.8456, 0.7406], ["Sc", 0.3953, 0.4041, 0.7015], ["O", 0.0551, 0.6843, 0.5887], ["O", 0.8656, 0.7884, 0.5304], ["O", 0.9377, 0.1527, 0.6356], ["Sc", 0.5514, 0.4665, 0.2608], ["O", 0.0752, 0.0201, 0.7081], ["O", 0.6764, 0.6471, 0.4465], ["H", 0.7948, 0.8854, 0.2512], ["H", 0.4517, 0.9673, 0.2308], ["H", 0.1186, 0.3599, 0.2083], ["H", 0.817, 0.663, 0.2171], ["H", 0.6948, 0.6425, 0.9171], ["H", 0.7836, 0.3956, 0.8484], ["H", 0.7378, 0.0715, 0.9025], ["H", 0.5439, 0.8143, 0.7864]]}, "structure_after_r2scan": {"lattice_angstrom": [[11.0, 0.0, 0.0], [-5.5, 9.526, 0.0], [0.0, 0.0, 23.496]], "sites_fractional": [["Mo", 0.078, 0.6537, 0.0633], ["S", 0.7452, 0.3213, 0.9975], ["S", 0.7441, 0.321, 0.1309], ["Mo", 0.2449, 0.9878, 0.0641], ["S", 0.9112, 0.655, 0.9974], ["S", 0.913, 0.654, 0.1299], ["Mo", 0.0788, 0.1547, 0.0647], ["S", 0.7477, 0.8239, 0.9993], ["S", 0.7454, 0.8216, 0.1314], ["Mo", 0.2453, 0.4881, 0.0641], ["S", 0.9124, 0.1552, 0.9987], ["S", 0.9117, 0.1553, 0.1316], ["Mo", 0.4118, 0.8207, 0.0648], ["S", 0.078, 0.4867, 0.9973], ["S", 0.078, 0.4883, 0.1305], ["Mo", 0.4115, 0.3205, 0.0634], ["S", 0.0784, 0.9885, 0.9978], ["S", 0.0794, 0.9885, 0.1314], ["Mo", 0.5785, 0.6553, 0.0647], ["S", 0.2444, 0.3208, 0.9974], ["S", 0.2469, 0.3215, 0.13], ["Mo", 0.7456, 0.9886, 0.065], ["S", 0.412, 0.6549, 0.998], ["S", 0.4116, 0.654, 0.1314], ["Mo", 0.5781, 0.1543, 0.064], ["S", 0.2458, 0.8212, 0.9977], ["S", 0.2424, 0.8193, 0.1302], ["Mo", 0.7451, 0.4878, 0.064], ["S", 0.4115, 0.1537, 0.9971], ["S", 0.4115, 0.1546, 0.1301], ["Mo", 0.913, 0.8221, 0.0648], ["S", 0.5787, 0.489, 0.9978], ["S", 0.577, 0.4859, 0.1307], ["Mo", 0.9114, 0.3215, 0.0645], ["S", 0.5788, 0.9872, 0.998], ["S", 0.5787, 0.9883, 0.131], ["O", 0.9425, 0.6399, 0.7126], ["O", 0.744, 0.5026, 0.6091], ["O", 0.5877, 0.4224, 0.8455], ["O", 0.1047, 0.3326, 0.2461], ["O", 0.0119, 0.6427, 0.2689], ["O", 0.5869, 0.9712, 0.5323], ["O", 0.2314, 0.4151, 0.5956], ["Hf", 0.2412, 0.5138, 0.7847], ["Sc", 0.8116, 0.8994, 0.8372], ["O", 0.5112, 0.0841, 0.7941], ["Sc", 0.552, 0.8201, 0.4642], ["O", 0.3038, 0.8235, 0.3408], ["O", 0.3497, 0.7602, 0.6155], ["O", 0.5319, 0.1557, 0.3283], ["Sc", 0.5687, 0.1279, 0.4723], ["O", 0.2213, 0.3303, 0.722], ["Sc", 0.0207, 0.8456, 0.748], ["Sc", 0.4225, 0.9596, 0.5804], ["O", 0.7559, 0.1082, 0.3463], ["O", 0.253, 0.6885, 0.8133], ["O", 0.7489, 0.9115, 0.4381], ["Sc", 0.1006, 0.8526, 0.5395], ["O", 0.6537, 0.4583, 0.3341], ["O", 0.7589, 0.6363, 0.2466], ["Sc", 0.9545, 0.4457, 0.4484], ["O", 0.4604, 0.5351, 0.3024], ["O", 0.7586, 0.2533, 0.4341], ["O", 0.8615, 0.8313, 0.6876], ["Sc", 0.3559, 0.1156, 0.283], ["Sc", 0.2555, 0.8334, 0.4263], ["Sc", 0.4274, 0.5242, 0.573], ["Sc", 0.7575, 0.6305, 0.6729], ["O", 0.6875, 0.9551, 0.6567], ["Sc", 0.6103, 0.2782, 0.6272], ["Sc", 0.5419, 0.5377, 0.3854], ["Sc", 0.3746, 0.2195, 0.5437], ["O", 0.5366, 0.6021, 0.6486], ["O", 0.8541, 0.3233, 0.2744], ["O", 0.1508, 0.3144, 0.829], ["Sc", 0.7698, 0.0837, 0.5809], ["Sc", 0.473, 0.7455, 0.677], ["Sc", 0.1124, 0.3684, 0.6649], ["Sc", 0.2598, 0.5078, 0.4226], ["O", 0.8847, 0.9724, 0.2613], ["O", 0.0012, 0.4686, 0.6573], ["O", 0.6695, 0.8198, 0.7744], ["Sc", 0.1529, 0.6835, 0.6672], ["Sc", 0.9088, 0.4688, 0.5808], ["O", 0.2887, 0.8495, 0.515], ["Sc", 0.2915, 0.0758, 0.6718], ["O", 0.0297, 0.1883, 0.3336], ["O", 0.9106, 0.7968, 0.3584], ["Sc", 0.1846, 0.161, 0.7818], ["O", 0.3462, 0.3824, 0.403], ["O", 0.0971, 0.8641, 0.4525], ["O", 0.0179, 0.0405, 0.4174], ["Sc", 0.5372, 0.9775, 0.3394], ["Sc", 0.8849, 0.4378, 0.7293], ["O", 0.035, 0.4117, 0.7615], ["O", 0.389, 0.2333, 0.7484], ["O", 0.1548, 0.9512, 0.2708], ["O", 0.9621, 0.0496, 0.7867], ["O", 0.4008, 0.6371, 0.5116], ["O", 0.8245, 0.1482, 0.738], ["O", 0.8078, 0.0769, 0.869], ["Sc", 0.8895, 0.1289, 0.4186], ["O", 0.8865, 0.1249, 0.5126], ["Hf", 0.8874, 0.8367, 0.4417], ["O", 0.4416, 0.5475, 0.7749], ["Sc", 0.0345, 0.9931, 0.323], ["O", 0.4616, 0.6737, 0.3971], ["Hf", 0.5764, 0.2861, 0.7858], ["O", 0.4814, 0.0687, 0.6575], ["Sc", 0.6163, 0.0621, 0.718], ["O", 0.7938, 0.3489, 0.8148], ["O", 0.181, 0.9709, 0.8037], ["Sc", 0.9424, 0.2305, 0.8101], ["O", 0.2049, 0.491, 0.3424], ["Sc", 0.7264, 0.5711, 0.5201], ["O", 0.3921, 0.1439, 0.4597], ["O", 0.2128, 0.8653, 0.7092], ["Sc", 0.0741, 0.2766, 0.5311], ["O", 0.4869, 0.9435, 0.4261], ["O", 0.8465, 0.7466, 0.8078], ["Sc", 0.7369, 0.2946, 0.3459], ["Sc", 0.8639, 0.6178, 0.3216], ["O", 0.9228, 0.4895, 0.3662], ["Sc", 0.3204, 0.8873, 0.7865], ["O", 0.1716, 0.6282, 0.4482], ["Sc", 0.0549, 0.4889, 0.2882], ["O", 0.6387, 0.4963, 0.7353], ["O", 0.6796, 0.2866, 0.712], ["O", 0.3986, 0.9805, 0.2333], ["O", 0.514, 0.4354, 0.5307], ["Hf", 0.6313, 0.6002, 0.8092], ["Sc", 0.2456, 0.3303, 0.3117], ["Sc", 0.389, 0.677, 0.3067], ["O", 0.2495, 0.0133, 0.5888], ["O", 0.2424, 0.1484, 0.3432], ["O", 0.8466, 0.4986, 0.5012], ["Sc", 0.8885, 0.1591, 0.2775], ["O", 0.2062, 0.2119, 0.5098], ["O", 0.5459, 0.8568, 0.282], ["O", 0.0635, 0.3301, 0.443], ["O", 0.4174, 0.2839, 0.6344], ["Sc", 0.21, 0.8019, 0.2616], ["O", 0.3804, 0.2931, 0.2512], ["O", 0.2654, 0.5882, 0.7004], ["O", 0.7749, 0.261, 0.5988], ["O", 0.5292, 0.1725, 0.5521], ["Sc", 0.226, 0.648, 0.538], ["Sc", 0.2375, 0.1707, 0.4287], ["Hf", 0.8911, 0.0261, 0.696], ["O", 0.0508, 0.4516, 0.534], ["O", 0.2433, 0.6382, 0.2475], ["O", 0.6372, 0.7234, 0.879], ["O", 0.4698, 0.8638, 0.7383], ["Sc", 0.4252, 0.4136, 0.7031], ["O", 0.0775, 0.6861, 0.5868], ["O", 0.8854, 0.7818, 0.5271], ["O", 0.9704, 0.1657, 0.6311], ["Sc", 0.564, 0.4671, 0.26], ["O", 0.1068, 0.0486, 0.7042], ["O", 0.7012, 0.6359, 0.4418], ["H", 0.8006, 0.8825, 0.2562], ["H", 0.4718, 0.9551, 0.234], ["H", 0.146, 0.3737, 0.2099], ["H", 0.8312, 0.6804, 0.2182], ["H", 0.6195, 0.6869, 0.9171], ["H", 0.8161, 0.4111, 0.8469], ["H", 0.7329, 0.077, 0.89], ["H", 0.587, 0.8324, 0.7757]]}, "definitions": "The barrier for holes is the channel's valence edge less the insulator's, and that for electrons is the insulator's conduction edge less the channel's. By our own rule, the glass's valence edge passes over one filled level for every 20 anions, which in oxides usually puts it 0.2 to 0.7 eV under the highest, and with nitrogen can put it further. Its conduction edge passes over up to as many empty levels that are spread over fewer than ten atoms.", "run_times": ["r²SCAN and HSE06 on the channel in our DFT code, 2 runs (3 to 12 atoms): 8 to 30 s each on 16 vCPUs (AMD EPYC, Intel Xeon).", "melt, quench and vibrations of the glass with PET-MAD, 6 runs (102 atoms): 848 to 882 s each on 4 vCPUs (Intel Xeon).", "r²SCAN relaxation of the glass in our DFT code, 6 runs (102 atoms): 96 to 300 s each on 16 vCPUs (AMD EPYC, Intel Xeon).", "levels of the glass in our DFT code, once with HSE06 and twice with dielectric-dependent PBE0, 6 runs (102 atoms): 408 to 604 s each on 16 vCPUs (AMD EPYC, Intel Xeon).", "melt and quench of the film with PET-MAD, 16 runs (132 atoms): 2,021 to 2,594 s each on 4 vCPUs (AMD EPYC).", "relaxation of the sheet on the film with PET-MAD and D3, 16 runs (168 atoms): 514 to 681 s each on 4 vCPUs (AMD EPYC).", "r²SCAN+rVV10 relaxation of the stack in our DFT code, 16 runs (168 atoms): 72 to 140 s each on 16 vCPUs (AMD EPYC, Intel Xeon)."]}